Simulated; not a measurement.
{"formula": "CoRhAs", "space_group": "Pnma", "property": "Bader charges", "method": {"name": "r²SCAN, with Bader's analysis of the density", "program": "our DFT code", "known_error": "In our tests on over 100 crystals, our DFT code's and VASP's mean charges of an element differed by 0.01 e in the median, and by about 0.3 e at most, in perchlorates, where our DFT code's match a calculation with all the electrons."}, "notes": ["A Bader charge is not an oxidation state: in a salt it's usually smaller, and in an alloy it also counts how the atoms share the space.", "Our own script averages the atoms' charges, and gives any maximum of the density on a bond between two like atoms of a non-metal or metalloid to those atoms.", "Electrons between the atoms, as in an electride, count as an atom's unless the density has a maximum there.", "The remaining notes are on the crystal's structure and ground state.", "A real form can lie above another if it is made at high pressure or temperature. DFT can also misrank two forms, as r²SCAN puts rutile above anatase, and hcp Co above bcc.", "r²SCAN puts the magnetic metals Cr, Fe and Co too low in energy beside many of their compounds, so one that has been made can seem unstable, most of all where that element is among its competing phases.", "r²SCAN can give a metal moments that are too large, or that the real one lacks, and can choose the wrong order."], "caution": "The crystal's structure or ground state is in some doubt; see the notes after the results.", "values": {"mean_charges_e": {"Co": 0.2, "Rh": -0.08, "As": -0.12}, "mean_basin_volumes_Å3": {"Co": 10.2, "Rh": 15.0, "As": 13.6}}, "structure": {"cell": {"a": 5.992, "b": 3.74, "c": 6.924}, "sites": [["Co", "4c", 0.1396, 0.25, 0.0605], ["Rh", "4c", 0.036, 0.25, 0.6674], ["As", "4c", 0.2634, 0.25, 0.3731]], "relaxed_in": "r²SCAN", "starting_structure": "a measured one from the Crystallography Open Database"}, "ground_state": {"method": "r²SCAN", "program": "our DFT code", "energy_above_hull_meV_per_atom": 115, "magnetic_order": "ferromagnetic"}, "notes_on_the_results": {"notes": ["The remaining notes are on the crystal's structure and ground state.", "Another structure of this formula, one built by analogy with a form of NiRhAs, in space group P4/nmm, lies 6 meV per atom below the crystal."]}, "run_times": {"this_property": ["Our DFT code, r²SCAN single point with Bader charges (12 atoms, 768 k-points, spin-polarised): 60 s on 16 vCPUs (AMD EPYC)."]}}